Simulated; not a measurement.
{"formula": "La2Pd9Bi", "space_group": "P4/mmm", "property": "Bader charges", "method": {"name": "r²SCAN, with Bader's analysis of the density", "program": "our DFT code", "known_error": "In our tests on over 100 crystals, our DFT code's and VASP's mean charges of an element differed by 0.01 e in the median, and by about 0.3 e at most, in perchlorates, where our DFT code's match a calculation with all the electrons."}, "notes": ["Sites are numbered by element in the order of the structure's list, and are given only where an element's atoms differ by 0.05 e or more.", "A Bader charge is not an oxidation state: in a salt it's usually smaller, and in an alloy it also counts how the atoms share the space.", "Our own script averages the atoms' charges, and gives any maximum of the density on a bond between two like atoms of a non-metal or metalloid to those atoms.", "Electrons between the atoms, as in an electride, count as an atom's unless the density has a maximum there.", "The values leave out spin–orbit coupling."], "structure": {"cell": {"a": 4.183, "c": 12.419}, "sites": [["La", "2g", 0, 0, 0.3314], ["Pd", "1c", 0.5, 0.5, 0], ["Pd", "2e", 0, 0.5, 0.5], ["Pd", "2h", 0.5, 0.5, 0.3262], ["Pd", "4i", 0, 0.5, 0.1594], ["Bi", "1a", 0, 0, 0]], "relaxed_in": "r²SCAN", "starting_structure": "a calculated one from the Alexandria database"}, "values": {"mean_charges_e": {"La": 1.48, "Pd": -0.4, "Bi": 0.68}, "charges_of_unlike_sites_e": {"Pd1": -0.23, "Pd2": -0.49, "Pd3": -0.49, "Pd4": -0.36}, "mean_basin_volumes_Å3": {"La": 18.1, "Pd": 18.0, "Bi": 19.0}}, "ground_state": {"method": "r²SCAN", "program": "our DFT code", "energy_above_hull_meV_per_atom": 35, "magnetic_order": "none"}, "notes_on_the_results": {"notes": ["The remaining notes are on the crystal's structure and ground state.", "The crystal lies 35 meV per atom above another structure of this formula, one from our own calculations in space group Amm2."]}, "run_times": {"this_property": ["Our DFT code, r²SCAN single point with Bader charges (12 atoms, 392 k-points): 36 s on 4 vCPUs (AMD EPYC)."]}}